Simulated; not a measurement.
{"formula": "TlSnCl3", "space_group": "R-3", "property": "electric field gradients and quadrupole couplings", "method": {"name": "r²SCAN+rVV10", "program": "dft", "known_error": "In our tests on 74 crystals, 83 quadrupole couplings of various elements lay typically 10% from the measured ones, and within 25% four times in five, though small ones can be far off."}, "notes": ["The gradients are for atoms at rest. Vzz is the tensor's principal value of largest size. A coupling is the size of eQVzz/h, for the isotope's tabulated quadrupole moment Q (Stone, IAEA, INDC(NDS)-0833, 2021).", "Spin–orbit coupling is left out, which can move the gradients at and beside Tl and Sn. In our tests it moved some heavy elements' by next to nothing, and Bi's in Bi₂Se₃ by over half.", "We haven't compared a gradient at Tl with measurement, so the known error doesn't cover it.", "The remaining notes are on the crystal's structure and ground state.", "Without spin–orbit coupling, the gap in r²SCAN+rVV10 of a halide of Tl or Pb is typically about 10% too narrow.", "With spin–orbit coupling a gap in r²SCAN+rVV10 is usually too narrow, so it needn't be nearer the real one than the gap without."], "caution": "The crystal's structure or ground state is in some doubt; see the notes after the results.", "structure": {"cell": {"a": 8.172, "c": 16.218}, "sites": [["Tl", "6c", 0, 0, 0.11], ["Sn", "6c", 0, 0, 0.3559], ["Cl", "18f", -0.0056, 0.2466, 0.2575]], "relaxed_in": "r²SCAN+rVV10", "starting_structure": "a calculated one, made by putting other elements into a structure from the Materials Project or the Crystallography Open Database and relaxing it with the learned potential PET-OMat"}, "values": {"sites": {"Tl": {"Vzz_1e21_V_per_m2": -0.62, "asymmetry": 0.0}, "Sn": {"Vzz_1e21_V_per_m2": -14.9, "asymmetry": 0.0}, "Cl": {"Vzz_1e21_V_per_m2": 9.54, "asymmetry": 0.23, "Vzz_axis": "towards a neighbouring Sn", "isotope": "35Cl", "quadrupole_coupling_size_MHz": 18.9, "highest_NQR_line_MHz": 9.51}}}, "ground_state": {"method": "r²SCAN+rVV10", "program": "dft", "energy_above_hull_meV_per_atom": 34, "magnetic_order": "none"}, "notes_on_the_results": {"notes": ["By Löwdin's projections, Cl's p orbital along the axis of Vzz holds 1.69 electrons, and the two across it 1.87 each on average. These counts move charge from anions to cations, so they compare only between sites with like neighbours, and to about 0.03 electron. In our tests an imbalance of under 0.2 electron followed the gradient poorly.", "The remaining notes are on the crystal's structure and ground state.", "The crystal's relaxation moved far from the starting structure.", "The crystal's strongest bonds, judged by their lengths, formed layers before its relaxation, and now form a three-dimensional network.", "Another structure of this formula, one built by analogy with a form of CsSnCl₃, in space group P2_1/c, lies 24 meV per atom below the crystal."]}, "run_times": {"this_property": ["r²SCAN+rVV10 single point with electric field gradients (10 atoms, 162 k-points): 32 s on 4 vCPUs (Intel Xeon).", "r²SCAN+rVV10 single point (10 atoms, 162 k-points): 18 s on 4 vCPUs (AMD EPYC).", "Together these used 3.3 vCPU-minutes."]}}